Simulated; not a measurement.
{"formula": "VFe4Pt5", "space_group": "P4/mmm", "property": "plasma frequency and Fermi velocity", "method": {"name": "r²SCAN", "program": "The DFT code and BoltzTraP2 26.3.1", "known_error": "In our tests on 28 metals, its plasma frequencies missed the measured ones by 13% in the median and were mostly too high, most of all in the magnets Fe and FeSn, at 1.7 and 2.6 times the measured."}, "notes": ["BoltzTraP2 interpolated the bands from 3570 irreducible k-points. The sums over the Fermi surface are at 300 K, without spin–orbit coupling. The plasma frequency is Drude's, unscreened. All electrons are taken to have one mean free path λ, which isn't calculated. Correlations that make electrons heavier are left out.", "These are the figures of the magnetic order that is given, and can change much with that order.", "The remaining notes are on the crystal's structure and ground state.", "r²SCAN puts the magnetic metals Cr, Fe and Co too low in energy beside many of their compounds, so one that has been made can seem unstable, most of all where that element is among its competing phases.", "r²SCAN can give a metal moments that are too large, or that the real one lacks, and can choose the wrong order."], "values": {"plasma_frequency_eV": 4.9, "rms_fermi_velocity_1e5_m_per_s": 4.53, "resistivity_times_mean_free_path_1e-16_ohm_m2": 9.99, "lowest_plasma_frequency_eV": 2.43, "highest_plasma_frequency_eV": 5.75, "resistivity_times_mean_free_path_along_best_axis_1e-16_ohm_m2": 7.2, "resistivity_times_mean_free_path_along_worst_axis_1e-16_ohm_m2": 44.2}, "structure": {"cell": {"a": 2.722, "c": 18.79}, "sites": [["V", "1a", 0, 0, 0], ["Fe", "2g", 0, 0, 0.2017], ["Fe", "2g", 0, 0, 0.4005], ["Pt", "1d", 0.5, 0.5, 0.5], ["Pt", "2h", 0.5, 0.5, 0.0992], ["Pt", "2h", 0.5, 0.5, 0.3009]], "relaxed_in": "r²SCAN", "starting_structure": "a calculated one from the Alexandria database"}, "ground_state": {"method": "r²SCAN", "program": "dft", "energy_above_hull_meV_per_atom": 33, "magnetic_order": "antiferromagnetic"}, "notes_on_the_results": {"notes": ["The plasma frequency is 5.75 eV in the ab plane and 2.43 along c, with a root mean square of 4.90. On their own k-mesh, these sums have 0.62 states per eV and atom at the Fermi level.", "The resistivity times λ is 7.20 × 10⁻¹⁶ Ω m² in the ab plane and 44.2 along c, with a harmonic mean of 9.99."]}, "run_times": {"this_property": ["r²SCAN single point with band energies, 38 runs (20 atoms, 338 k-points, spin-polarised): from 45 s (bands at 49 k-points) to 1.8 min (bands at 243 k-points) on 16 vCPUs (AMD EPYC), summing to 50 min.", "BoltzTraP2, band interpolation and Boltzmann transport, 5 runs (20 atoms, 54 bands): from 10 s (49 irreducible k-points) to 52 s (1,458 irreducible k-points) on 4 vCPUs (AMD EPYC), summing to 2.1 min.", "BoltzTraP2, band interpolation and Boltzmann transport (20 atoms, 54 bands, 3,570 irreducible k-points): 90 s on 32 vCPUs (AMD EPYC).", "Together these used 14 vCPU-hours."]}}